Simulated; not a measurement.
{"film": "amorphous In–Ga–Zn oxide (In:Ga:Zn = 1:1:2)", "defect": "one added H", "method": "Plane-wave PAW DFT in VASP 6.6.1, with the potentials In_d, Ga_d_GW, Zn, O and H, at 450 eV, in a periodic amorphous cell of about 72 metal atoms, made self-consistent at the one k-point (¼, ¼, ¼). Each run begins with a rough one in PBEsol, which in a charged cell gives a BRMIX warning, as it starts from neutral atoms. Every run is a single point at a structure that r²SCAN relaxed in our DFT code, in a cell that a learned potential had quenched. A defect's structure is a minimum from a search about one site. It needn't be the lowest there, nor its charge the stable one. The cell has one defect for about 100 O, and a uniform background cancels any charge. Its O are matched to the perfect film's by the least movement, which also names any vacant site, and a distance from the defect is from the nearest of that site and its H. r²SCAN and LAK are meta-GGAs, and HSE06 is a screened hybrid. A quadrupole coupling, as NMR sees it, is C_Q = eQV_zz/h, where V_zz is the largest principal value in size of the electric field gradient at the nucleus, with the atoms at rest and no spin. η is that tensor's asymmetry, from 0 to 1, and near 1 the sign of C_Q means little. Q is 2.85783 for ²H, −25.58 for ¹⁷O, 772 for ¹¹⁵In, 107 for ⁷¹Ga and 122 for ⁶⁷Zn, in mb (Pyykkö, Mol. Phys. 116, 1328, 2018), the last good to 8%. The cores are frozen, so their polarisation is left out. The atoms described are any H, any hydroxyl's O, the nearest metal to any H on metal and, where electrons are trapped, the nearby metal or pair of metals whose spheres gain most s electrons in r²SCAN. Beside an H, those must also match the metals that hold the electrons in our DFT code. If that leaves no O or no metal, the most changed one is added, which is that within 4 Å whose 1s level the defect moves most, up or down. In, Ga and Zn count as bonded to O within 2.65, 2.35 and 2.5 Å, and to H within 2.45, 2.2 and 2.25, and H to O within 1.3.", "film's_making": "The film is modelled by 8 cubic, periodic and stoichiometric cells of 162 atoms, with no surface and no hydrogen of their own. A learned potential cooled each from a melt, at 30 K/ps from 1,900 to 700 K, at no pressure. Most compositions were cooled more slowly, but those like this one then tend to crystallise. r²SCAN relaxed the cells to zero pressure, though a cube keeps a shear stress of about 1 GPa, and aged them: it put a vacancy (neutral, and +2) or a proton at each O, or a hydride beside each metal atom, relaxed, undid that and relaxed again, and kept any form that was over 0.04 eV lower with no O–O or metal–metal bond. A wider search can still find lower ones. A sputtered or ALD film isn't made so, and its structure may differ.", "known_errors": "Against PySCF's r²SCAN with all electrons in 11 small molecules, the gradients at In, Ga and Zn were on average 10 to 12% too small with the usual potentials, and 2 to 4% with semicore ones, which free the next s and p shells. With either they were about 4% too small at O, and 3% too large at H. In four cells of amorphous InGaZnO₄, semicore potentials raised In's by 10%, Ga's by 9% and Zn's by 4%. No value here is corrected for that. In five defects' cells with the usual potentials, a cutoff of 600 eV or four k-points moved an element's in r²SCAN by under 1% on average. No larger cell was tried, and no second code has repeated a film.", "lab_check": "Against seven measured couplings of Zn, Ga and O in crystalline oxides and hydroxides, r²SCAN's median miss was 20%, which misses our bar of 15%, LAK's 20% and HSE06's 18%. r²SCAN's were 20 to 26% too small at three Ga, 43% at the one Zn, and up to 17% too large at three O. With semicore potentials, which we tried afterwards, its median miss was 18%. We found none at In or H, or in a film.", "series": "Quadrupole couplings: added H atoms in amorphous In–Ga–Zn oxide (In:Ga:Zn = 1:1:2)", "cell": {"name": "cell 8, site 130", "atoms_with_no_defect": "In18 Ga18 Zn36 O90", "side_Å": 12.73, "film's_density_g/cm³": 5.67}, "charge": "−1", "hydrogen_is": "a hydroxyl", "atoms_within_4_Å_of_the_defect_or_described_below,_by_their_numbers_in_this_cell,_xyz_in_Å": "H 162: 0.00 0.00 0.00; O 99: 0.74 -0.54 0.30; O 117: -2.12 -1.16 0.05; Zn 52: 1.29 0.25 2.03; O 88: -0.59 0.71 2.37; In 13: -0.57 -2.54 0.38; O 84: 1.01 0.63 -2.40; In 0: 2.23 -0.74 -1.36; Ga 32: -2.66 0.30 -1.00; Zn 39: -0.97 2.31 1.38; In 15: -0.73 -0.75 -2.68; O 86: 0.26 -2.36 -1.65; O 90: -2.08 2.05 -0.34; Zn 69: 1.44 2.37 -1.27; O 139: 0.48 3.10 0.35; In 8: -2.71 -0.60 1.97; O 130: 3.19 1.28 -0.93; O 133: -1.43 -2.22 2.52; O 118: 3.07 -2.02 0.01; O 125: 3.02 1.16 2.00; Zn 71: -0.99 3.62 -1.02; O 78: 1.93 -1.18 3.18", "about_this_form": ["In r²SCAN this form's highest filled level lies over the conduction edge or within 0.3 eV of it, so in a larger cell the band may take its electrons.", "Its H is bonded as at charge +1, and metals nearby trap the two further electrons. Except in Ga-rich films with no In, such forms nearly always lie over their site's form at +1 in HSE06, even with the Fermi level at the conduction edge.", "The film doesn't go back once this defect is undone, so its changes include a lasting rearrangement."], "nuclei": [{"nucleus": "²H of atom 162", "is": "a hydroxyl's H", "neighbours_(and_how_many_O_each_metal_has)": "nearest O at 0.968 and 2.42 Å; its O has Zn at 1.98 Å (4 O), In at 2.24 Å (6 O), In at 2.39 Å (6 O)", "C_Q_MHz": {"r²SCAN": 0.296, "LAK": 0.296, "HSE06": 0.297}, "η": {"r²SCAN": 0.02, "LAK": 0.02, "HSE06": 0.02}}, {"nucleus": "¹⁷O of atom 99", "is": "a hydroxyl's O", "neighbours_(and_how_many_O_each_metal_has)": "Zn at 1.98 Å (4 O), In at 2.24 Å (6 O), In at 2.39 Å (6 O); H at 0.968 Å", "from_the_defect_Å": 0.97, "in_the_perfect_film": "Zn at 1.89 Å (4 O), In at 2.12 Å (6 O), In at 2.13 Å (6 O)", "moved_from_there_Å": 0.11, "in_the_perfect_film_in_r²SCAN": {"C_Q_MHz": 3.85, "η": 0.71}, "C_Q_MHz": {"r²SCAN": -6.6, "LAK": -6.98, "HSE06": -6.52}, "η": {"r²SCAN": 0.04, "LAK": 0.07, "HSE06": 0.04}}, {"nucleus": "¹¹⁵In of atom 15", "is": "a metal with a share of the trapped electrons", "neighbours": "O at 2.15, 2.24, 2.25 and 2.37 Å; nearest metal Ga at 2.76 Å", "from_the_defect_Å": 2.87, "in_the_perfect_film": "O at 2.07, 2.08, 2.13, 2.14 and 2.20 Å; nearest metal Zn at 2.98 Å", "moved_from_there_Å": 0.31, "s_electrons_gained_in_r²SCAN": 0.17, "in_the_perfect_film_in_r²SCAN": {"C_Q_MHz": 233, "η": 0.3}, "C_Q_MHz": {"r²SCAN": -211, "LAK": -227, "HSE06": -234}, "η": {"r²SCAN": 0.9, "LAK": 0.81, "HSE06": 0.83}}], "other_atoms_within_4_Å": {"columns": "the atom (and its neighbours), its distance from the defect in Å, C_Q in MHz in the perfect film in r²SCAN, the same here in r²SCAN, LAK and HSE06, and η here in r²SCAN", "rows": ["O 117 (In2Ga) 2.42 4.45 4.32 3.88 4.55 0.69", "Zn 52 (4 O) 2.42 -17.9 -16.4 -16.6 -17.0 0.85", "O 88 (InGaZn2) 2.54 -1.94 2.57 2.40 2.66 0.78", "In 13 (6 O) 2.63 127 -253 -253 -266 0.90", "O 84 (In3Zn) 2.68 2.73 1.37 1.39 1.52 0.90", "In 0 (6 O) 2.71 339 -333 -331 -353 1.00", "Ga 32 (4 O) 2.86 -17.2 -10.5 -9.9 -10.8 0.82", "Zn 39 (4 O) 2.86 35.6 23.1 23.5 23.5 0.45", "O 86 (In3Zn) 2.89 -2.11 -2.08 -1.97 -2.21 0.36", "O 90 (Ga2Zn2, was InGaZn2) 2.94 4.64 2.47 2.32 2.53 0.85", "Zn 69 (5 O) 3.05 22.6 14.9 15.3 15.1 0.50", "O 139 (Zn4) 3.16 2.39 -2.82 -2.68 -2.88 0.75", "In 8 (6 O) 3.40 -159 213 211 227 0.98", "O 130 (InGaZn2) 3.56 -1.63 -1.66 -1.56 -1.75 0.42", "O 133 (In2Zn2) 3.64 1.49 1.48 -1.38 1.60 0.98", "O 118 (In2Ga) 3.67 3.91 3.65 3.36 3.85 0.77", "O 125 (In2GaZn, was InGaZn) 3.80 3.28 2.90 2.65 3.07 0.89", "Zn 71 (4 O) 3.89 -21.5 -28.4 -28.7 -29.9 0.58", "O 78 (In2Zn) 3.90 3.80 3.56 3.34 3.75 0.37"]}, "run_times": ["r²SCAN ground state, with core levels and field gradients, in VASP, 2 runs (162 to 163 atoms): 589 to 724 s each on 16 vCPUs (AMD EPYC).", "LAK ground state, with core levels and field gradients, in VASP (163 atoms): 905 s on 16 vCPUs (AMD EPYC).", "HSE06 ground state, with core levels and field gradients, in VASP (163 atoms): 3,537 s on 16 vCPUs (Intel Xeon)."]}